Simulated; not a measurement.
{"material": "amorphous MgSiO₃ on monolayer MoS₂", "family": "amorphous insulators on monolayer channels", "design": {"channel": "MoS2", "host": "Si", "guest": "Mg", "share": 0.5, "nitrogen": 0}, "what": "one periodic stack of amorphous MgSiO₃ and monolayer MoS₂, with two interfaces", "formula": "Mg27Mo12H8O85S24Si27", "method": "A stack is periodic, with one perfect trigonal prismatic sheet of 12 formula units between the two faces of a film of the insulator. The film was melted and quenched alone by the learned potential PET-MAD, with every mass set to 25 u, and four hydrogens on each face, which extra anions balance (two H₂O in an oxide). Restraints kept it within 21 Å, the anions apart, and each hydrogen on an anion near its face. That potential, with D3's dispersion, laid the sheet on the film and set the stack's height. Then r²SCAN+rVV10 relaxed its atoms for up to about eight steps at Γ, and r²SCAN at one other k-point lined up the sheet and the film's middle by the potentials at their atoms. The insulator's edges are medians over 6 cells of the glass alone, which PET-MAD quenched and r²SCAN relaxed. They are from PBE0 with 1/ε∞ of exact exchange, in one snapshot of PET-MAD's zero-point and 300 K vibrations. The sheet is cut from the 2H crystal, as r²SCAN+rVV10 relaxes that. Its edges are the free sheet's in HSE06, each moved as spin–orbit coupling moves r²SCAN's. The code is our DFT code, but for the crystal, the spin–orbit shifts and the glass's ε∞, which are VASP's.", "check_against_measurements": {"summary": "This method failed its check, against 20 barriers for holes by photoemission on MoS₂ and WS₂ of one or more layers. A change of insulator was 1.31 eV off (root mean square), where 0.5 was allowed and predicting no change gives 1.28. The values were 1.0 eV off, and the worst, one each of TiO₂ and ZnO, 2.5 eV. Three changes of channel on silica were 0.95 eV off, against 0.57. Six conduction edges by internal photoemission were from 0.4 eV too low to 1.4 eV too high. These figures are from before hydrogen was tethered to the anions in the melt. The channel's gap, which the barrier for electrons subtracts, is unchecked, as are the density, the permittivity and the bonds.", "properties": {}}, "caveats": ["The barriers rest on the dipoles of the film's faces, which the potential and the assumed amount of hydrogen set, and the standard errors leave that out. The potential feels no long-range field, and nothing keeps a film unpolarised. So a stack's barriers are for the film's middle, between faces whose own can differ by 2 eV. An insulator that is grown on a sheet may meet it quite differently, and its screening of the sheet's gap isn't included.", "A stack has a gap if r²SCAN gives it over 0.3 eV at its one k-point. The others are averaged in, and the mean is unsound if they are the majority.", "By our own rule, a cell is partly crystallised if its cations' strongest Bragg peak is over half a perfect crystal's. Glassy ones have 0.15 to 0.4 of it, and some lie between.", "The hybrid's gaps of these glasses can miss those of real films by about 2 eV either way. Silica's is 9.9 eV against a measured 8.9 (Afanas'ev and Stesmans, 2000).", "The quick quench leaves defects in some films, such as molecules of water, or silicon with under four anions."], "against_photoemission": "This very pair wasn't compared. In the check's SiO₂ on monolayer MoS₂, the insulator's conduction edge over the channel's valence edge is 1.41 eV above one group's measured value. In the check's SiO₂ on multilayer MoS₂, the insulator's conduction edge over the channel's valence edge is 0.97 eV above one group's measured value. This design may miss by another amount.", "this_stack": {"electron_barrier_ev": 2.995, "hole_barrier_ev": 2.778, "r2scan_gap_at_one_k_point_ev": 2.137}, "mean_of_all_stacks": {"electron_barrier_ev": 2.913, "hole_barrier_ev": 2.859, "percent_with_a_gap": 100.0}, "partly_crystallised": false, "strongest_bragg_peak_of_the_cations": 0.19, "closest_pair_across_without_hydrogen": {"atoms": "S–O", "angstrom": 3.14}, "hydrogens_on_no_anion": 0, "oxygens_with_two_or_more_hydrogens": 0, "silicons_with_under_four_anions": 0, "quench_ps": 14.7, "structure_from_learned_potential": {"lattice_angstrom": [[11.0, 0.0, 0.0], [-5.5, 9.526, 0.0], [0.0, 0.0, 27.059]], "sites_fractional": [["Mo", 0.1536, 0.6541, 0.0537], ["S", 0.8207, 0.3204, 0.9959], ["S", 0.8208, 0.3217, 0.1109], ["Mo", 0.3196, 0.9869, 0.0537], ["S", 0.9883, 0.6551, 0.996], ["S", 0.987, 0.6545, 0.1108], ["Mo", 0.1535, 0.1538, 0.0532], ["S", 0.8212, 0.8218, 0.9961], ["S", 0.8211, 0.8213, 0.111], ["Mo", 0.3198, 0.4862, 0.0538], ["S", 0.9869, 0.1542, 0.9961], ["S", 0.988, 0.155, 0.1111], ["Mo", 0.4872, 0.8206, 0.0541], ["S", 0.1537, 0.4877, 0.9963], ["S", 0.1532, 0.4875, 0.1111], ["Mo", 0.486, 0.3206, 0.0527], ["S", 0.1538, 0.9873, 0.9959], ["S", 0.1533, 0.9879, 0.111], ["Mo", 0.6542, 0.6547, 0.0534], ["S", 0.3195, 0.3207, 0.9956], ["S", 0.3203, 0.3191, 0.1103], ["Mo", 0.8213, 0.988, 0.0537], ["S", 0.4862, 0.6533, 0.9969], ["S", 0.4875, 0.6536, 0.1113], ["Mo", 0.6546, 0.1544, 0.0537], ["S", 0.3206, 0.8203, 0.9964], ["S", 0.3199, 0.8207, 0.1113], ["Mo", 0.8209, 0.4875, 0.0531], ["S", 0.4871, 0.1539, 0.9969], ["S", 0.4871, 0.1551, 0.1106], ["Mo", 0.9875, 0.8212, 0.0535], ["S", 0.6541, 0.4883, 0.9955], ["S", 0.6522, 0.4864, 0.1094], ["Mo", 0.9871, 0.3206, 0.0536], ["S", 0.654, 0.9872, 0.9964], ["S", 0.6547, 0.9882, 0.1112], ["O", 0.723, 0.2132, 0.5548], ["O", 0.3774, 0.7376, 0.3586], ["O", 0.5451, 0.5121, 0.2817], ["O", 0.491, 0.0984, 0.8852], ["O", 0.9276, 0.4768, 0.4634], ["O", 0.1773, 0.2553, 0.7817], ["O", 0.3051, 0.3777, 0.2202], ["O", 0.0434, 0.1602, 0.5042], ["Si", 0.6885, 0.9567, 0.6787], ["O", 0.0972, 0.2583, 0.6931], ["O", 0.037, 0.4536, 0.2629], ["Mg", 0.9342, 0.467, 0.812], ["O", 0.2552, 0.4909, 0.3202], ["O", 0.4848, 0.4816, 0.5533], ["Mg", 0.8387, 0.3774, 0.5908], ["O", 0.3475, 0.8568, 0.8402], ["Si", 0.0936, 0.9063, 0.6003], ["O", 0.1875, 0.4678, 0.6324], ["Mg", 0.3285, 0.8427, 0.5268], ["Si", 0.405, 0.3162, 0.5395], ["O", 0.0251, 0.9856, 0.5677], ["Mg", 0.2964, 0.7352, 0.4248], ["Mg", 0.5242, 0.5126, 0.6846], ["Mg", 0.3634, 0.6603, 0.6839], ["O", 0.5066, 0.229, 0.2832], ["O", 0.7867, 0.5131, 0.3076], ["Si", 0.5309, 0.6987, 0.8332], ["O", 0.9339, 0.0431, 0.343], ["O", 0.2675, 0.6474, 0.5485], ["O", 0.3138, 0.7745, 0.7458], ["O", 0.7397, 0.5342, 0.2139], ["O", 0.0382, 0.7828, 0.4036], ["Mg", 0.1221, 0.0528, 0.7972], ["Mg", 0.5202, 0.2879, 0.4352], ["Si", 0.2497, 0.0515, 0.6958], ["Si", 0.5484, 0.6355, 0.5792], ["Mg", 0.8688, 0.3963, 0.3064], ["O", 0.6547, 0.4892, 0.4416], ["Mg", 0.7847, 0.8478, 0.3301], ["O", 0.4952, 0.9942, 0.5636], ["O", 0.5771, 0.5811, 0.8237], ["Mg", 0.4622, 0.6049, 0.3211], ["O", 0.7042, 0.1004, 0.7092], ["Mg", 0.5083, 0.0255, 0.4233], ["Mg", 0.0978, 0.5596, 0.5055], ["O", 0.3683, 0.6398, 0.8169], ["O", 0.6584, 0.5276, 0.7383], ["O", 0.7229, 0.3469, 0.7003], ["O", 0.9714, 0.339, 0.8511], ["Si", 0.0905, 0.1573, 0.5594], ["O", 0.7503, 0.6945, 0.3756], ["O", 0.2573, 0.2422, 0.5699], ["O", 0.1139, 0.6393, 0.8036], ["O", 0.017, 0.2151, 0.5969], ["O", 0.8222, 0.7584, 0.7862], ["Si", 0.5605, 0.1531, 0.5387], ["O", 0.7833, 0.5077, 0.5624], ["O", 0.1782, 0.2101, 0.2933], ["Mg", 0.9056, 0.6417, 0.3579], ["Mg", 0.9176, 0.9345, 0.5007], ["O", 0.739, 0.9469, 0.5015], ["Si", 0.5636, 0.1591, 0.3214], ["Si", 0.0637, 0.8166, 0.4632], ["Mg", 0.9898, 0.2299, 0.799], ["O", 0.9218, 0.0262, 0.795], ["O", 0.3508, 0.4757, 0.7177], ["Mg", 0.8023, 0.5398, 0.4903], ["Mg", 0.7066, 0.0245, 0.5635], ["Mg", 0.3754, 0.9162, 0.6258], ["Mg", 0.1657, 0.3681, 0.2656], ["O", 0.4849, 0.9858, 0.3115], ["O", 0.4744, 0.0819, 0.7894], ["O", 0.5997, 0.8096, 0.3091], ["O", 0.3075, 0.9133, 0.3999], ["O", 0.9091, 0.3151, 0.6566], ["Mg", 0.3876, 0.3053, 0.2705], ["O", 0.8059, 0.7409, 0.2729], ["Mg", 0.1781, 0.6168, 0.3215], ["O", 0.4919, 0.62, 0.6349], ["O", 0.3744, 0.288, 0.4809], ["Si", 0.8149, 0.2697, 0.709], ["O", 0.9632, 0.7493, 0.6116], ["Si", 0.1079, 0.1239, 0.3434], ["O", 0.7598, 0.8922, 0.7158], ["O", 0.2239, 0.9016, 0.5766], ["Mg", 0.26, 0.433, 0.3883], ["Mg", 0.1817, 0.1705, 0.4563], ["Si", 0.5216, 0.8777, 0.34], ["O", 0.5376, 0.1477, 0.4798], ["O", 0.7235, 0.5497, 0.6511], ["O", 0.496, 0.2473, 0.5612], ["O", 0.3789, 0.0279, 0.6819], ["O", 0.5378, 0.1865, 0.3795], ["O", 0.1754, 0.2299, 0.3907], ["Si", 0.1765, 0.8783, 0.3646], ["O", 0.0252, 0.5138, 0.5767], ["O", 0.4688, 0.5227, 0.3871], ["O", 0.1681, 0.5215, 0.4319], ["O", 0.1667, 0.7568, 0.4804], ["O", 0.1153, 0.979, 0.4693], ["O", 0.3126, 0.2205, 0.7071], ["Si", 0.2393, 0.3113, 0.7276], ["Si", 0.1819, 0.5935, 0.5995], ["O", 0.9123, 0.7441, 0.4907], ["O", 0.5313, 0.7449, 0.5445], ["O", 0.5176, 0.8666, 0.6792], ["O", 0.2479, 0.7149, 0.6412], ["Si", 0.2824, 0.7208, 0.8035], ["Si", 0.7886, 0.885, 0.7748], ["Si", 0.5863, 0.8113, 0.489], ["O", 0.6281, 0.9685, 0.3853], ["O", 0.7552, 0.9928, 0.6262], ["Mg", 0.472, 0.9701, 0.7303], ["O", 0.7331, 0.207, 0.3177], ["O", 0.1589, 0.9535, 0.7421], ["Si", 0.7142, 0.5905, 0.7966], ["O", 0.6115, 0.7059, 0.4553], ["O", 0.9068, 0.3197, 0.7578], ["O", 0.2428, 0.0357, 0.8432], ["O", 0.1415, 0.0023, 0.6496], ["Si", 0.7772, 0.5151, 0.7036], ["O", 0.7824, 0.5062, 0.8178], ["O", 0.1605, 0.0099, 0.3487], ["O", 0.9355, 0.6087, 0.7163], ["O", 0.9365, 0.2761, 0.4068], ["O", 0.4624, 0.8427, 0.4698], ["Mg", 0.8132, 0.1262, 0.3664], ["O", 0.5535, 0.7401, 0.8912], ["O", 0.7197, 0.7057, 0.5792], ["Si", 0.8045, 0.6316, 0.5986], ["O", 0.6351, 0.8385, 0.8002], ["O", 0.1292, 0.7648, 0.3211], ["Si", 0.3749, 0.0168, 0.8423], ["Si", 0.995, 0.4368, 0.4164], ["Si", 0.057, 0.3137, 0.6448], ["O", 0.9871, 0.5102, 0.3643], ["Si", 0.6212, 0.6017, 0.4138], ["Mg", 0.1088, 0.7507, 0.7425], ["Si", 0.7054, 0.5609, 0.2705], ["H", 0.8545, 0.7805, 0.2424], ["H", 0.3654, 0.4545, 0.1992], ["H", 0.0214, 0.4826, 0.2311], ["H", 0.6754, 0.4479, 0.1978], ["H", 0.4683, 0.1479, 0.9095], ["H", 0.0066, 0.354, 0.8842], ["H", 0.5268, 0.8074, 0.9013], ["H", 0.5286, 0.183, 0.7895]]}, "structure_after_r2scan": {"lattice_angstrom": [[11.0, 0.0, 0.0], [-5.5, 9.526, 0.0], [0.0, 0.0, 27.059]], "sites_fractional": [["Mo", 0.0657, 0.5888, 0.0491], ["S", 0.7318, 0.2555, 0.9919], ["S", 0.7324, 0.2558, 0.1075], ["Mo", 0.2315, 0.9216, 0.0497], ["S", 0.8985, 0.5886, 0.9916], ["S", 0.9002, 0.589, 0.107], ["Mo", 0.0652, 0.0885, 0.0493], ["S", 0.7326, 0.7551, 0.992], ["S", 0.7324, 0.7556, 0.1074], ["Mo", 0.2319, 0.4214, 0.0496], ["S", 0.8984, 0.0886, 0.9917], ["S", 0.8986, 0.0886, 0.1072], ["Mo", 0.3986, 0.7553, 0.0495], ["S", 0.0653, 0.4213, 0.9917], ["S", 0.0653, 0.4221, 0.1072], ["Mo", 0.3976, 0.2551, 0.0498], ["S", 0.0652, 0.9216, 0.9917], ["S", 0.0651, 0.9221, 0.1073], ["Mo", 0.5655, 0.5891, 0.0496], ["S", 0.2319, 0.2552, 0.9916], ["S", 0.2307, 0.2544, 0.1073], ["Mo", 0.732, 0.9218, 0.0495], ["S", 0.3983, 0.588, 0.992], ["S", 0.3984, 0.5886, 0.1073], ["Mo", 0.5655, 0.0892, 0.0499], ["S", 0.2326, 0.7558, 0.9916], ["S", 0.2317, 0.7548, 0.1072], ["Mo", 0.7326, 0.4223, 0.0496], ["S", 0.3979, 0.0886, 0.9926], ["S", 0.398, 0.0885, 0.1075], ["Mo", 0.8988, 0.7552, 0.0496], ["S", 0.5652, 0.4219, 0.992], ["S", 0.5648, 0.4217, 0.1071], ["Mo", 0.8983, 0.2552, 0.0495], ["S", 0.5653, 0.9229, 0.992], ["S", 0.5654, 0.922, 0.1073], ["O", 0.744, 0.2274, 0.5565], ["O", 0.3984, 0.7533, 0.3588], ["O", 0.5655, 0.5276, 0.2826], ["O", 0.5241, 0.1147, 0.8863], ["O", 0.9487, 0.493, 0.464], ["O", 0.2025, 0.2727, 0.7838], ["O", 0.3294, 0.3903, 0.2191], ["O", 0.0649, 0.1778, 0.5061], ["Si", 0.7137, 0.9721, 0.6818], ["O", 0.1208, 0.2762, 0.6953], ["O", 0.0594, 0.4668, 0.2622], ["Mg", 0.9568, 0.4819, 0.8149], ["O", 0.2773, 0.5057, 0.3201], ["O", 0.5041, 0.4964, 0.5533], ["Mg", 0.8612, 0.3922, 0.5919], ["O", 0.3741, 0.8754, 0.8414], ["Si", 0.1125, 0.9215, 0.6019], ["O", 0.2099, 0.4854, 0.6343], ["Mg", 0.3486, 0.8588, 0.527], ["Si", 0.4254, 0.3305, 0.5406], ["O", 0.0447, 0.0015, 0.5697], ["Mg", 0.317, 0.7506, 0.4251], ["Mg", 0.5493, 0.5318, 0.6858], ["Mg", 0.3853, 0.6753, 0.685], ["O", 0.5293, 0.245, 0.2834], ["O", 0.8159, 0.5367, 0.3018], ["Si", 0.554, 0.7153, 0.8351], ["O", 0.955, 0.0586, 0.3433], ["O", 0.289, 0.6638, 0.5492], ["O", 0.3321, 0.7887, 0.7476], ["O", 0.742, 0.5484, 0.2094], ["O", 0.0575, 0.7972, 0.404], ["Mg", 0.1497, 0.072, 0.8004], ["Mg", 0.5399, 0.3036, 0.4355], ["Si", 0.2715, 0.0662, 0.6978], ["Si", 0.5688, 0.6495, 0.5797], ["Mg", 0.8894, 0.4121, 0.3046], ["O", 0.6753, 0.5049, 0.442], ["Mg", 0.8054, 0.8634, 0.3297], ["O", 0.5144, 0.0097, 0.5643], ["O", 0.6005, 0.5978, 0.8261], ["Mg", 0.4842, 0.6219, 0.3218], ["O", 0.7281, 0.1169, 0.7111], ["Mg", 0.529, 0.0413, 0.4242], ["Mg", 0.1181, 0.575, 0.5063], ["O", 0.392, 0.6566, 0.818], ["O", 0.6824, 0.5457, 0.7405], ["O", 0.7446, 0.3624, 0.7036], ["O", 0.9962, 0.3553, 0.8543], ["Si", 0.1118, 0.1734, 0.5612], ["O", 0.7705, 0.7078, 0.3748], ["O", 0.2786, 0.256, 0.5718], ["O", 0.1364, 0.6563, 0.8074], ["O", 0.0394, 0.2314, 0.5992], ["O", 0.8467, 0.7747, 0.7889], ["Si", 0.5825, 0.1693, 0.5396], ["O", 0.8048, 0.522, 0.5637], ["O", 0.1994, 0.2249, 0.2936], ["Mg", 0.9263, 0.6562, 0.3568], ["Mg", 0.9373, 0.9491, 0.502], ["O", 0.7597, 0.9625, 0.503], ["Si", 0.5848, 0.1749, 0.322], ["Si", 0.0832, 0.8318, 0.4637], ["Mg", 0.0151, 0.2474, 0.8016], ["O", 0.9474, 0.0428, 0.7995], ["O", 0.3756, 0.4918, 0.7193], ["Mg", 0.8225, 0.5548, 0.4911], ["Mg", 0.7272, 0.0387, 0.5654], ["Mg", 0.3918, 0.9344, 0.6255], ["Mg", 0.1897, 0.3834, 0.2652], ["O", 0.5059, 0.0018, 0.3117], ["O", 0.4968, 0.0985, 0.79], ["O", 0.6204, 0.8263, 0.3091], ["O", 0.3278, 0.9285, 0.4005], ["O", 0.9323, 0.3324, 0.659], ["Mg", 0.4094, 0.3202, 0.2719], ["O", 0.8215, 0.7591, 0.2704], ["Mg", 0.1982, 0.6304, 0.3216], ["O", 0.5124, 0.6342, 0.6354], ["O", 0.3938, 0.3014, 0.4821], ["Si", 0.838, 0.2861, 0.7114], ["O", 0.9831, 0.7643, 0.6132], ["Si", 0.1289, 0.1386, 0.3437], ["O", 0.7924, 0.9145, 0.7187], ["O", 0.2422, 0.9176, 0.5771], ["Mg", 0.2812, 0.4479, 0.3885], ["Mg", 0.2006, 0.1864, 0.4574], ["Si", 0.5423, 0.8937, 0.3404], ["O", 0.5602, 0.1648, 0.4807], ["O", 0.7454, 0.5642, 0.6529], ["O", 0.5178, 0.2631, 0.5624], ["O", 0.4006, 0.0422, 0.6834], ["O", 0.5584, 0.2019, 0.38], ["O", 0.197, 0.2443, 0.3911], ["Si", 0.1964, 0.8927, 0.3653], ["O", 0.0475, 0.5298, 0.5782], ["O", 0.4898, 0.5386, 0.3878], ["O", 0.1881, 0.5369, 0.4313], ["O", 0.1869, 0.7724, 0.4809], ["O", 0.134, 0.9943, 0.4698], ["O", 0.3343, 0.235, 0.7087], ["Si", 0.2637, 0.3278, 0.7294], ["Si", 0.2047, 0.6105, 0.6006], ["O", 0.9324, 0.7588, 0.4916], ["O", 0.5522, 0.759, 0.5449], ["O", 0.5443, 0.8767, 0.6851], ["O", 0.2729, 0.7336, 0.6418], ["Si", 0.3049, 0.7371, 0.8055], ["Si", 0.8153, 0.903, 0.7778], ["Si", 0.6078, 0.8269, 0.4896], ["O", 0.6485, 0.9845, 0.3857], ["O", 0.7754, 0.0065, 0.6284], ["Mg", 0.4929, 0.9828, 0.7318], ["O", 0.7545, 0.2236, 0.3183], ["O", 0.1833, 0.9707, 0.745], ["Si", 0.7374, 0.6069, 0.7988], ["O", 0.6356, 0.7243, 0.4551], ["O", 0.9302, 0.3359, 0.7603], ["O", 0.2743, 0.0591, 0.8466], ["O", 0.1616, 0.0151, 0.6519], ["Si", 0.7999, 0.531, 0.7057], ["O", 0.805, 0.5221, 0.8202], ["O", 0.1806, 0.0238, 0.3485], ["O", 0.9586, 0.6236, 0.7183], ["O", 0.9568, 0.2899, 0.4085], ["O", 0.4837, 0.8581, 0.4704], ["Mg", 0.8345, 0.1427, 0.3668], ["O", 0.5719, 0.7535, 0.8936], ["O", 0.7398, 0.7188, 0.5804], ["Si", 0.8251, 0.6456, 0.6], ["O", 0.6605, 0.8556, 0.8027], ["O", 0.149, 0.7778, 0.3221], ["Si", 0.4039, 0.0359, 0.844], ["Si", 0.014, 0.4511, 0.4168], ["Si", 0.0799, 0.3309, 0.6469], ["O", 0.0035, 0.5216, 0.3642], ["Si", 0.6428, 0.6177, 0.414], ["Mg", 0.1303, 0.7667, 0.7455], ["Si", 0.7244, 0.5792, 0.2675], ["H", 0.8611, 0.8028, 0.2392], ["H", 0.3946, 0.4708, 0.2004], ["H", 0.0441, 0.4945, 0.2301], ["H", 0.6593, 0.4795, 0.1923], ["H", 0.516, 0.1845, 0.905], ["H", 0.031, 0.3705, 0.8874], ["H", 0.5525, 0.8264, 0.9034], ["H", 0.5457, 0.1995, 0.7878]]}, "definitions": "The barrier for holes is the channel's valence edge less the insulator's, and that for electrons is the insulator's conduction edge less the channel's. By our own rule, the glass's valence edge passes over one filled level for every 20 anions, which in oxides usually puts it 0.2 to 0.7 eV under the highest, and with nitrogen can put it further. Its conduction edge passes over up to as many empty levels that are spread over fewer than ten atoms.", "run_times": ["r²SCAN and HSE06 on the channel in our DFT code, 2 runs (3 to 12 atoms): 8 to 30 s each on 16 vCPUs (AMD EPYC, Intel Xeon).", "melt, quench and vibrations of the glass with PET-MAD, 6 runs (120 atoms): 3,242 to 4,259 s each on 4 vCPUs (AMD EPYC).", "r²SCAN relaxation of the glass in our DFT code, 6 runs (120 atoms): 161 to 710 s each on 16 vCPUs (Intel Xeon).", "levels of the glass in our DFT code, once with HSE06 and twice with dielectric-dependent PBE0, 6 runs (120 atoms): 285 to 844 s each on 16 vCPUs (AMD EPYC, Intel Xeon).", "melt and quench of the film with PET-MAD, 16 runs (147 atoms): 1,619 to 2,814 s each on 4 vCPUs (AMD EPYC).", "relaxation of the sheet on the film with PET-MAD and D3, 16 runs (183 atoms): 581 to 711 s each on 4 vCPUs (AMD EPYC).", "r²SCAN+rVV10 relaxation of the stack in our DFT code, 16 runs (183 atoms): 52 to 337 s each on 16 vCPUs (AMD EPYC, Intel Xeon)."]}